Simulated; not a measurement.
{"formula": "RbHgPd2F8", "space_group": "P-1", "property": "Bader charges", "method": {"name": "r²SCAN, with Bader's analysis of the density", "program": "our DFT code", "known_error": "In our tests on over 100 crystals, our DFT code's and VASP's mean charges of an element differed by 0.01 e in the median, and by about 0.3 e at most, in perchlorates, where our DFT code's match a calculation with all the electrons."}, "notes": ["A Bader charge is not an oxidation state: in a salt it's usually smaller, and in an alloy it also counts how the atoms share the space.", "Our own script averages the atoms' charges, and gives any maximum of the density on a bond between two like atoms of a non-metal or metalloid to those atoms.", "The values leave out spin–orbit coupling.", "The remaining notes are on the crystal's structure and ground state.", "r²SCAN can choose the wrong magnetic order, or give one to a crystal that really has none."], "caution": "The crystal's structure or ground state is in some doubt; see the notes after the results.", "structure": {"cell": {"a": 4.374, "b": 5.255, "c": 8.796, "alpha": 84.27, "beta": 88.8, "gamma": 81.29}, "sites": [["Rb", "1a", 0, 0, 0], ["Hg", "1b", 0, 0, 0.5], ["Pd", "2i", 0.4907, 0.5014, 0.2918], ["F", "2i", 0.1018, 0.7393, 0.3111], ["F", "2i", 0.125, 0.7396, 0.7282], ["F", "2i", 0.4157, 0.279, 0.4793], ["F", "2i", 0.4367, 0.2991, 0.8962]], "relaxed_in": "r²SCAN", "starting_structure": "a calculated one from the Alexandria database"}, "values": {"mean_charges_e": {"Rb": 0.93, "Hg": 1.37, "Pd": 1.38, "F": -0.63}, "mean_basin_volumes_Å3": {"Rb": 25.7, "Hg": 18.1, "Pd": 16.8, "F": 14.5}}, "ground_state": {"method": "r²SCAN", "program": "our DFT code", "energy_above_hull_meV_per_atom": 82, "magnetic_order": "ferromagnetic", "kind_of_order_is_decided_in_this_method": false}, "notes_on_the_results": {"notes": ["The basins leave out 3% of the cell, where the density is under 0.001 electrons per bohr³.", "The remaining notes are on the crystal's structure and ground state.", "The magnetic order is undecided, since the lowest states are too close to rank with confidence.", "The gap depends on the order: in r²SCAN and on the same k-points, another state, with opposed spins and no net moment, has a gap that is 0.07 eV wider.", "In r²SCAN, a gap as narrow as this crystal's is often half the real one, or less."]}, "run_times": {"this_property": ["Our DFT code, r²SCAN single point with Bader charges (12 atoms, 216 k-points, spin-polarised): 16 s on 16 vCPUs (AMD EPYC)."]}}